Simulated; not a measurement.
{"formula": "La2PdAu3Si4", "space_group": "P-4m2", "property": "relaxed structure and formation energy", "method": {"name": "r²SCAN", "program": "our DFT code", "known_error": "On alloys and other crystals with few anions or none in our tests, it missed measured formation enthalpies by 0.05 eV per atom and volumes by 1.5% on average. Its competing phases and elements may have used any of our builds. Put on one zero, their energies agreed within 0.13 meV per atom in nine of ten, but about one magnetic run in fifty ended in another state."}, "notes": ["A learned potential took the relaxation's first steps, and DFT finished it. No distortion of lower symmetry was looked for, except any that an order of spins or orbitals brings, so the crystal may be unstable against one.", "The values with spin–orbit coupling rest on a further run, with no atom moved. All the others leave it out. In our tests on six compounds, our DFT code and VASP differed by 0.01 eV per atom on average in the coupling's effect on the formation energy.", "The hull is built from a list of measured and predicted phases of these elements, in the same method. Most of those were relaxed by a learned potential and then loosely by DFT, which in a few left the potential's cell as it was.", "In our tests the cohesive energies of 22 transition metals missed by 0.4 eV per atom on average, and a compound carries its elements' errors in proportion.", "The states at the Fermi level are averaged over about 0.1 eV.", "A label such as Au1 counts that element's sites, in the structure's order.", "The formation energy is relative to double hcp La, fcc Pd (ferromagnetic in r²SCAN, unlike the real metal; the moments lower that metal by about 10 meV per Pd atom), fcc Au and diamond Si.", "Our list of phases has no other structure of this formula, so none was compared."], "structure": {"cell": {"a": 4.382, "c": 10.095}, "sites": [["La", "2g", 0, 0.5, 0.2503], ["Pd", "1a", 0, 0, 0], ["Au", "1b", 0.5, 0.5, 0], ["Au", "2g", 0, 0.5, 0.624], ["Si", "1c", 0.5, 0.5, 0.5], ["Si", "1d", 0, 0, 0.5], ["Si", "2g", 0, 0.5, 0.8735]], "relaxed_in": "r²SCAN", "before_relaxation": {"source": "a calculated one from the Alexandria database", "space_group": "P-4m2", "cell": {"a": 4.386, "c": 10.202}, "sites": [["La", "2g", 0, 0.5, 0.2499], ["Pd", "1a", 0, 0, 0], ["Au", "1b", 0.5, 0.5, 0], ["Au", "2g", 0, 0.5, 0.6256], ["Si", "1c", 0.5, 0.5, 0.5], ["Si", "1d", 0, 0, 0.5], ["Si", "2g", 0, 0.5, 0.8722]]}}, "values": {"formation_energy_eV_per_atom": -0.729, "energy_above_hull_meV_per_atom": 36, "cohesive_energy_eV_per_atom": 4.82, "band_gap_eV": 0.0, "states_at_fermi_level_per_eV_per_atom": 0.41, "unenhanced_sommerfeld_coefficient_mJ_per_K2_per_mol_of_atoms": 0.96, "density_g_per_cm3": 9.32, "volume_Å3_per_atom": 19.38, "magnetic_order": "none", "formation_energy_with_spin_orbit_eV_per_atom": -0.758, "band_gap_with_spin_orbit_eV": 0.0, "states_at_fermi_level_with_spin_orbit_per_eV_per_atom": 0.41, "dimensions_of_bonding": 3, "is_polar": false, "nearest_neighbours_Å": {"Au–Si": 2.52, "Pd–Si": 2.54, "La–Si": 3.34}, "neighbours": {"La": "8 Si at 3.34 Å, 2 Pd at 3.34 Å and 6 Au (2 at 3.34 and 4 at 3.35 Å) [1 more Si at 3.80 Å]", "Pd": "4 Si at 2.54 Å, 4 Au at 3.10 Å and 4 La at 3.34 Å", "Au1": "4 Si at 2.54 Å, 4 Pd at 3.10 Å and 4 La at 3.34 Å", "Au2": "5 Si at 2.52 Å and 4 La at 3.35 Å", "Si1 and Si2": "4 Au at 2.52 Å, 4 Si at 3.10 Å and 4 La at 3.34 Å", "Si3": "3 Au (1 at 2.52 and 2 at 2.54 Å), 2 Pd at 2.54 Å and 4 La at 3.34 Å [1 more La at 3.80 Å]"}, "shortest_distances_of_other_pairs_Å": {"Au–Au": 3.98}, "lowest_mixture_of_other_formulas": [{"formula": "LaAu2Si2", "space_group": "I4/mmm", "share_of_atoms": 0.5, "formation_energy_eV_per_atom": -0.693, "structure_is_from": "the Materials Project"}, {"formula": "LaPdAuSi2", "space_group": "I-4m2", "share_of_atoms": 0.5, "formation_energy_eV_per_atom": -0.836, "structure_is_from": "OQMD"}], "energy_above_that_mixture_meV_per_atom": 36}, "notes_on_the_results": {"notes": ["No lower state came from starting with parallel spins."]}, "run_times": {"relaxation_and_ground_state": ["The learned potential PET-MAD, first guess at the structure, which DFT may not use (10 atoms): 10 s on 4 vCPUs (AMD EPYC).", "Our DFT code, r²SCAN single point, 5 runs (10 atoms): from 13 s (192 k-points, light settings) to 26 s (486 k-points) on 4 vCPUs (AMD EPYC), summing to 96 s.", "Our DFT code, r²SCAN relaxation (10 atoms, 196 k-points, 5 steps): 34 s on 4 vCPUs (AMD EPYC).", "Our DFT code, r²SCAN relaxation (10 atoms, 486 k-points, 5 steps): 19 s on 16 vCPUs (AMD EPYC).", "Our DFT code, r²SCAN single point with band energies (10 atoms, 256 k-points, bands at 126 k-points): 15 s on 16 vCPUs (AMD EPYC).", "Our DFT code, r²SCAN single point with density of states (10 atoms, 147 k-points, 1,176-point k-mesh for the density of states): 11 s on 16 vCPUs (AMD EPYC).", "Our DFT code, r²SCAN+SOC single point with density of states (10 atoms, 147 k-points, 1,176-point k-mesh for the density of states): 40 s on 16 vCPUs (AMD EPYC).", "Together these used 32 vCPU-minutes."]}}